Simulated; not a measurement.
{"series": "Rh(cod)(Cp)* → Rh(Cp)* + cod* (cod is 1,5-cyclooctadiene, C8H12) (Cp is cyclopentadienyl, C5H5) on Rh(211)", "what_changes": "the layer that covers the face", "about": "These values are gathered from the members' own records, and the series may have further members that aren't given here. A pair of members is compared in the methods that have both. The methods disagree on it if two put it in opposite orders, each by more than any stated margin, and it's otherwise too close to tell if one is within that margin. Signs are counted likewise. A percentage is null where the mean size is within the margin. Agreement between methods doesn't show that they're right.", "quantities": [{"quantity": "the top above the free molecule, in eV", "methods_and_checks": ["Plane-wave PAW DFT. rev-vdW-DF2 made the structures and vibrations, from starts that learned potentials proposed, and r²SCAN+rVV10, optB88-vdW and RPBE are single points on those structures. optB88-vdW is close kin to rev-vdW-DF2, so their agreement shows little. RPBE has no dispersion, so it binds large fragments too weakly, to the slab and to each other. A star marks what is adsorbed. Energies are electronic, with no zero-point energy unless they say so. PET-MAD ran with D3 dispersion. A covered cell keeps its whole layer, and no barrier to getting through that is counted. Against 15 barriers of small molecules on Ru, Rh, Ir and NiAl, derived from measurements (three are those of functionals that match molecular beams, one of them RPBE), the mean absolute error was 0.41 eV (46% of the mean size) in rev-vdW-DF2, 0.50 (55%) in r²SCAN+rVV10, 0.35 (39%) in optB88-vdW and 0.16 (18%) in RPBE. On average rev-vdW-DF2 put the 7 from the gas 0.56 eV (77%) too low, the 5 splittings on the surface 0.29 eV (31%) too low and the 3 recombinations 0.28 eV (22%) too high. In rev-vdW-DF2, 29 differences between them of over 0.2 eV (0.87 on average) were 58% off, and 86% had the right sign. So rev-vdW-DF2 missed our pass mark (0.2 eV and 25%, with differences under 50% off and 85% right in sign). RPBE met it. Trends between faces are barely tested. No measured case had a halogen, a precursor or a large ligand, or was on Mo or a silicide. That check is of clean faces. Among spectators only two values were checked, water's binding among O on Ru and CO's barrier to burning among O on Rh (with 0.44 of a layer, against the measured 0.5), and the mean absolute error was 0.18 eV (20% of the mean size) in rev-vdW-DF2, 0.33 (37%) in r²SCAN+rVV10, 0.18 (21%) in optB88-vdW and 0.27 (30%) in RPBE. These are too few for a pass."], "members": [{"member": "none", "note": "The reactants are still whole on both sides of this saddle, so it only changes how they're bound.", "rev-vdW-DF2": -2.71, "r²SCAN+rVV10": -3.29, "optB88-vdW": -2.7, "RPBE": 0.39}, {"member": "(Cp)*, 2 in the cell, or 1.1 a nm² (Cp is cyclopentadienyl, C5H5)", "note": "Its own record lists doubts.", "rev-vdW-DF2": -2.04, "r²SCAN+rVV10": -2.65, "optB88-vdW": -2.09, "RPBE": 1.5}, {"member": "CO*, 13 in the cell, or 7.3 a nm²", "note": "Its own record lists doubts.", "rev-vdW-DF2": -0.87, "r²SCAN+rVV10": -1.64, "optB88-vdW": -0.88, "RPBE": 3.68}, {"member": "NH*, 14 in the cell, or 7.9 a nm²", "note": "Its own record lists doubts.", "r²SCAN+rVV10": 1.79, "optB88-vdW": 1.5, "RPBE": 3.47}, {"member": "O*, 14 in the cell, or 7.9 a nm²", "note": "Its own record lists doubts.", "rev-vdW-DF2": -0.02, "r²SCAN+rVV10": -0.28, "optB88-vdW": -0.42, "RPBE": 1.54}, {"member": "H*, 20 in the cell, or 11.2 a nm²", "note": "Its own record lists doubts.", "rev-vdW-DF2": -0.6, "r²SCAN+rVV10": -1.25, "optB88-vdW": -0.49, "RPBE": 2.61}]}]}